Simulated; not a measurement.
{"formula": "AgCd2GaTe4", "space_group": "I-42m", "property": "surface energy and band edges", "of": {"face": "(1 0 1)", "termination": "half a plane of Ag, with Te at 0.82 Å beneath it as cut"}, "method": {"name": "r²SCAN+rVV10 on a slab, with HSE06 for the band edges that are marked so", "program": "dft", "known_error": "In our tests on ten faces, ionisation energies were on average 0.4 eV off in HSE06 and 0.8 in r²SCAN, and up to 1.1 and 1.7 too low (MgO), and seven faces' affinities 0.3 and 0.4 eV off on average, and up to 0.9 and 1.2; the surface energy is untested."}, "notes": ["The cut leaves half of one plane on each side, and a face that ends in a whole plane can have very different values.", "The cut breaks 4.4 Ag–Te (2.79 Å) and 4.4 Cd–Te (2.81 Å) bonds per nm², for the two new faces together.", "The slab is bare and stoichiometric. A learned potential (PET-OMat) chose its cut and starting positions, from which r²SCAN+rVV10 relaxed it, with its middle held. A reconstruction may have been missed.", "The remaining notes are on the crystal's structure and ground state.", "r²SCAN+rVV10 puts Cu's and Ag's filled d levels too high, so such a compound's gap is typically 0.6 to 1.1 eV too narrow, and can close.", "With spin–orbit coupling a gap in r²SCAN+rVV10 is usually too narrow, so it needn't be nearer the real one than the gap without."], "caution": "Some of these results are doubtful; see the notes after them.", "structure": {"cell": {"a": 6.424, "c": 12.54}, "sites": [["Ag", "2a", 0, 0, 0], ["Cd", "4d", 0, 0.5, 0.25], ["Ga", "2b", 0, 0, 0.5], ["Te", "8i", 0.2396, 0.2396, 0.3823]], "relaxed_in": "r²SCAN+rVV10", "starting_structure": "a guess, made by putting other elements into another crystal's structure, and relaxing or resizing it with learned potentials", "slab": {"atoms": 64, "thickness_A": 22.9, "surface_cell": {"a": 6.42, "b": 14.09, "gamma": 90.0}}}, "values": {"surface_energy_J_per_m2": 0.45, "ionisation_energy_eV": 5.25, "electron_affinity_eV": 4.28, "ionisation_energy_hse06_eV": 5.49, "electron_affinity_hse06_eV": 4.08, "gap_at_face_eV": 0.96, "tensile_surface_stress_averaged_over_directions_N_per_m": 0.0, "outer_atoms_move_out_from_slab_middle_A": {"Ag": -1.18}}, "ground_state": {"method": "r²SCAN+rVV10", "program": "dft", "energy_above_hull_meV_per_atom": 6, "magnetic_order": "none"}, "notes_on_the_results": {"notes": ["Relaxing moves Ag atoms by up to 1.3 Å, so the values are of a face that has rearranged, and may no longer end as it was cut.", "The values leave out spin–orbit coupling, which takes the crystal's gap from 0.96 to 0.76 eV, and can move both band edges."]}, "run_times": {"this_property": ["The learned potential PET-OMat, first guess at the structure, which DFT may not use (8 atoms): 7 s on 4 vCPUs (Intel Xeon).", "The learned potential PET-OMat, screening and relaxations of candidate slabs, 3 runs (at most 128 atoms): from 41 s (1 face) to 3.1 min (13 faces) on 16 vCPUs, summing to 4.6 min.", "r²SCAN+rVV10 single point, 8 runs (cell with vacuum): from 20 s (24 atoms, 9 k-points) to 1.8 min (64 atoms, 10 k-points) on 16 vCPUs, summing to 6.3 min.", "r²SCAN+rVV10 single point, 5 runs: from 24 s (8 atoms, 128 k-points) to 68 s (16 atoms, 60 k-points) on 4 vCPUs (AMD EPYC), summing to 3.2 min.", "r²SCAN+rVV10 relaxation in a fixed cell, 6 runs (cell with vacuum): from 31 s (16 atoms, 16 k-points, 5 steps) to 4.2 min (64 atoms, 8 k-points, 7 steps) on 16 vCPUs (AMD EPYC), summing to 9.7 min.", "r²SCAN+rVV10 single point with band energies, 3 runs (cell with vacuum): from 35 s (24 atoms, 25 k-points, bands at 16 k-points) to 3.8 min (64 atoms, 10 k-points, bands at 14 k-points) on 16 vCPUs (AMD EPYC), summing to 6.3 min.", "r²SCAN+rVV10 single point with band energies (8 atoms, 75 k-points, bands at 1 k-point): 13 s on 4 vCPUs (AMD EPYC).", "HSE06 single point with band energies (8 atoms, 75 k-points, bands at 1 k-point): 40 s on 16 vCPUs (AMD EPYC).", "HSE06 single point, 3 runs: from 45 s (8 atoms, 75 k-points) to 14 min (24 atoms, 9 k-points, cell with vacuum) on 16 vCPUs (AMD EPYC), summing to 19 min.", "HSE06 single point (48 atoms, 6 k-points, cell with vacuum): 4.4 h on 32 vCPUs (AMD EPYC).", "Together these used 154 vCPU-hours.", "These runs were for 3 cuts of its faces together."]}}